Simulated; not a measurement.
{"formula": "Tm5Ru2O12", "space_group": "C2/m", "property": "relaxed structure and formation energy", "method": {"name": "r²SCAN", "program": "our DFT code", "known_error": "On compounds of trivalent lanthanides with 4f in the core in our tests, it missed measured volumes by 1.5% and five formation enthalpies by 0.1 eV per atom on average. Its competing phases and elements may have used any of our builds. Put on one zero, their energies agreed within 0.13 meV per atom in nine of ten, but about one magnetic run in fifty ended in another state."}, "notes": ["A learned potential took the relaxation's first steps, and DFT finished it. No distortion of lower symmetry was looked for, except any that an order of spins or orbitals brings, so the crystal may be unstable against one.", "The hull is built from a list of measured and predicted phases of these elements, in the same method. Most of those were relaxed by a learned potential and then loosely by DFT, which in a few left the potential's cell as it was.", "A label such as Tm1 counts that element's sites, in the structure's order.", "The formation energy is relative to hcp Tm (taken without spin, though weak 5d moments would lower that metal by about 25 meV per atom in r²SCAN with 4f frozen), hcp Ru and O₂ molecules.", "Our list of phases has no other structure of this formula, so none was compared.", "Tm is calculated as trivalent, with its 4f electrons held in the core, so their moment and levels are left out. Its PAW file is pslibrary's, regenerated with an added f projector that was set by agreement with VASP.", "Holding 4f in the core leaves false steps in formation energy from one lanthanide to the next. In our tests against measurement, and relative to La₂O₃, the sesquioxides in plain r²SCAN are bound too weakly by 0.4 eV for each Pr, 0.25 for Nd and 0.1 for Sm, and too strongly by up to 0.1 for Tb to Er and 0.2 for Tm. Gd's and Lu's, with 4f in the valence, are 0.15 and 0.2 too weak on that scale. The steps are smaller in alloys. The energy above the hull mostly cancels these steps. A frozen 4f shell overstates the lanthanides' contraction. In our r²SCAN tests against measured cells, insulators' volumes were typically 2% too large with Pr or Nd and 1 to 2% too small with Dy to Tm, against 0.5% too large with Y, La or Lu. Tm's empty 4f level may really lie below the conduction band, and narrow the gap.", "Its gap is called direct or indirect in the zone of the magnetic cell, which is twice as large as the crystal's primitive cell and folds its bands.", "The calculation leaves out spin–orbit coupling, which is strong on Ru, and can change or remove the moments, and with them the order and any gap.", "r²SCAN can choose the wrong magnetic order, or give one to a crystal that really has none."], "caution": "Some of these results are doubtful; see the notes after them.", "structure": {"cell": {"a": 12.103, "b": 5.706, "c": 7.206, "beta": 107.53}, "sites": [["Tm", "2a", 0, 0, 0], ["Tm", "4i", 0.3019, 0, 0.1389], ["Tm", "4i", 0.3106, 0, 0.6735], ["Ru", "4h", 0, 0.2363, 0.5], ["O", "4i", 0.0008, 0, 0.3035], ["O", "4i", 0.4995, 0, 0.3118], ["O", "8j", 0.1532, 0.251, 0.0734], ["O", "8j", 0.166, 0.2598, 0.5849]], "relaxed_in": "r²SCAN", "before_relaxation": {"source": "a calculated one from the Alexandria database", "space_group": "C2/m", "cell": {"a": 12.21, "b": 5.766, "c": 7.287, "beta": 107.56}, "sites": [["Tm", "2a", 0, 0, 0], ["Tm", "4i", 0.3018, 0, 0.139], ["Tm", "4i", 0.311, 0, 0.6742], ["Ru", "4h", 0, 0.2361, 0.5], ["O", "4i", 0.0009, 0, 0.3025], ["O", "4i", 0.4995, 0, 0.3113], ["O", "8j", 0.1532, 0.2511, 0.0734], ["O", "8j", 0.1669, 0.2602, 0.5857]]}}, "values": {"formation_energy_eV_per_atom": -3.089, "energy_above_hull_meV_per_atom": 0, "band_gap_eV": 1.25, "gap_is_direct": false, "least_direct_gap_eV": 1.3, "density_g_per_cm3": 8.67, "volume_Å3_per_atom": 12.49, "magnetic_order_without_4f_moments": "antiferromagnetic", "kind_of_order_is_decided_in_this_method": true, "net_moment_without_4f_moments_μB_per_formula_unit": 0.0, "dimensions_of_bonding": 3, "is_polar": false, "nearest_neighbours_Å": {"Ru–O": 1.92, "Tm–O": 2.18}, "neighbours": {"Tm1": "6 O (2 at 2.18 and 4 at 2.28 Å) [TmO₆ octahedron, angles 78 to 102°]", "Tm2 and Tm3": "7 O at 2.23 to 2.40 Å", "Ru": "6 O (2 at 1.92, 2 at 1.96 and 2 at 2.02 Å) [RuO₆ octahedron, angles 84 to 93°]", "O1": "2 Ru at 1.96 Å (87° apart) and 1 Tm at 2.18 Å", "O2": "2 Ru at 2.02 Å (96° apart) and 2 Tm at 2.27 and 2.34 Å", "O3": "4 Tm at 2.24 to 2.28 Å", "O4": "1 Ru at 1.92 Å and 3 Tm (1 at 2.23, 1 at 2.35 and 1 at 2.40 Å)"}, "shortest_distances_of_other_pairs_Å": {"Ru–Ru": 2.7, "Tm–Ru": 3.29, "Tm–Tm": 3.39}, "lowest_mixture_of_other_formulas": [{"formula": "Tm3RuO7", "space_group": "Cmcm", "share_of_atoms": 0.579, "formation_energy_eV_per_atom": -3.117, "structure_is_by_analogy": true}, {"formula": "Tm2Ru2O7", "space_group": "Fd-3m", "share_of_atoms": 0.289, "formation_energy_eV_per_atom": -2.507, "structure_is_from": "the Materials Project"}, {"formula": "Tm2O3", "space_group": "Ia-3", "share_of_atoms": 0.132, "formation_energy_eV_per_atom": -4.015, "structure_is_from": "the Materials Project"}], "energy_above_that_mixture_meV_per_atom": -30}, "notes_on_the_results": {"notes": ["Through its 6 O, Tm1 shares edges with 2 Tm, and corners with 8 Tm (Tm–O–Tm 122 to 126°) and 4 Ru. Through its 7 O, Tm2 shares edges with 7 Tm and 2 Ru, and corners with 3 Tm. Through its 7 O, Tm3 shares edges with 6 Tm and 2 Ru, and corners with 3 Tm and 2 Ru. Through its 6 O, Ru shares edges with 4 Tm and 2 Ru, and corners with 4 Tm.", "The relaxed crystal is itself among the listed phases, one built by analogy with a form of Tb₅Ru₂O₁₂.", "Without a U, the gap in r²SCAN of a compound with moments on an open d shell can be several times too narrow."]}, "run_times": {"relaxation_and_ground_state": ["The learned potential PET-OMat, first guess at the structure, which DFT may not use (19 atoms): 12 s on 4 vCPUs (AMD EPYC).", "Our DFT code, r²SCAN single point, 4 runs (19 atoms): from 13 s (50 k-points, spin-polarised, light settings) to 37 s (48 k-points, spin-polarised) on 4 vCPUs (Intel Xeon), summing to 92 s.", "Our DFT code, r²SCAN single point, 20 runs: from 7 s (19 atoms, 72 k-points, spin-polarised, light settings) to 88 s (38 atoms, 108 k-points, spin-polarised) on 16 vCPUs (Intel Xeon), summing to 9.7 min.", "Our DFT code, r²SCAN relaxation, 3 runs (19 atoms): from 19 s (100 k-points, spin-polarised, 5 steps) to 21 s (200 k-points, 4 steps) on 16 vCPUs (Intel Xeon), summing to 59 s.", "Our DFT code, r²SCAN single point with band energies, 3 runs (38 atoms, 90 k-points, spin-polarised): from 96 s (bands at 30 k-points) to 2.1 min (bands at 105 k-points) on 16 vCPUs (Intel Xeon), summing to 5.5 min.", "Together these used 4.5 vCPU-hours."]}}